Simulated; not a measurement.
{"formula": "HfNbCAs", "space_group": "P-3m1", "property": "plasma frequency and Fermi velocity", "method": {"name": "r²SCAN", "program": "The DFT code and BoltzTraP2 26.3.1", "known_error": "In our tests on 28 metals, its plasma frequencies missed the measured ones by 13% in the median and were mostly too high, most of all in the magnets Fe and FeSn, at 1.7 and 2.6 times the measured."}, "notes": ["BoltzTraP2 interpolated the bands from 1440 irreducible k-points. The sums over the Fermi surface are at 300 K, without spin–orbit coupling. The plasma frequency is Drude's, unscreened. All electrons are taken to have one mean free path λ, which isn't calculated. Correlations that make electrons heavier are left out."], "values": {"plasma_frequency_eV": 3.2, "rms_fermi_velocity_1e5_m_per_s": 6.06, "resistivity_times_mean_free_path_1e-16_ohm_m2": 30.2, "lowest_plasma_frequency_eV": 3.18, "highest_plasma_frequency_eV": 3.21, "resistivity_times_mean_free_path_along_best_axis_1e-16_ohm_m2": 29.4, "resistivity_times_mean_free_path_along_worst_axis_1e-16_ohm_m2": 32.2}, "structure": {"cell": {"a": 3.373, "c": 12.186}, "sites": [["Hf", "2d", "1/3", "2/3", 0.1015], ["Nb", "2d", "1/3", "2/3", 0.4081], ["C", "1a", 0, 0, 0], ["C", "1b", 0, 0, 0.5], ["As", "2d", "1/3", "2/3", 0.741]], "relaxed_in": "r²SCAN", "starting_structure": "a calculated one from the Open Quantum Materials Database"}, "ground_state": {"method": "r²SCAN", "program": "dft", "energy_above_hull_meV_per_atom": 0, "magnetic_order": "none"}, "notes_on_the_results": {"notes": ["The plasma frequency is 3.21 eV in the ab plane and 3.18 along c, with a root mean square of 3.20. On their own k-mesh, these sums have 0.16 states per eV and atom at the Fermi level.", "The resistivity times λ is 29.4 × 10⁻¹⁶ Ω m² in the ab plane and 32.2 along c, with a harmonic mean of 30.2."]}, "run_times": {"this_property": ["r²SCAN single point with band energies (8 atoms, 450 k-points, bands at 88 k-points): 24 s on 4 vCPUs (AMD EPYC).", "r²SCAN single point with band energies, 6 runs (8 atoms, 450 k-points): from 10 s (bands at 220 k-points) to 31 s (bands at 1,440 k-points) on 16 vCPUs (AMD EPYC), summing to 95 s.", "BoltzTraP2, band interpolation and Boltzmann transport, 4 runs (8 atoms, 4 bands): from 4 s (88 irreducible k-points) to 16 s (1,440 irreducible k-points) on 4 vCPUs (AMD EPYC), summing to 36 s.", "Together these used 29 vCPU-minutes."]}}